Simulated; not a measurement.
{"formula": "Bi2Te3", "space_group": "R-3m", "property": "the elastic constants, and the bulk, shear and Young's moduli", "method": {"name": "small strains, starting from the crystal as relaxed in rVV10", "program": "VASP 6.6.1", "run_in": "rVV10", "as_run": ["VASP strained the relaxed crystal, in rVV10."], "in_general": "The cell is strained slightly along each independent direction, its atoms are relaxed, and the elastic constants are read from the stresses, in the ground state's own method and magnetic order. The moduli are Hill's means for a dense polycrystal at 0 K. They say how a perfect crystal gives at first, and nothing of when it yields or breaks. Our DFT code, VASP or ABINIT gives the forces and stresses, and our own scripts fit the constants to them. Outside our DFT code they also relax the atoms, and they correct VASP's stress for its cutoff."}, "notes": ["VASP strained the relaxed crystal, in rVV10."], "values": {"bulk_modulus_in_GPa": 31, "shear_modulus_in_GPa": 18, "Young's_modulus_in_GPa": 45}, "structure": {"cell": {"a": 4.497, "c": 31.372}, "sites": [["Bi", "6c", 0, 0, 0.3995], ["Te", "3a", 0, 0, 0], ["Te", "6c", 0, 0, 0.2118]], "relaxed_in": "rVV10", "starting_structure": "a measured one from the Crystallography Open Database"}, "notes_on_the_results": {"notes": ["Elastic constants in GPa (atoms relaxed under strains of about 1%, x along a and y in the plane of a and b): C₁₁ = 64.4, C₁₂ = 17.9, C₁₃ = 21.4, C₃₃ = 37.2, C₄₄ = 22.4, C₁₄ = −11.5.", "A polycrystal, by Hill's mean: bulk modulus 31.1 GPa, shear modulus 18.0 GPa, Young's modulus 45.3 GPa, Poisson's ratio 0.26."]}, "run_times": {"this_calculation": ["The learned potential PET-OMat, finite-difference Hessian to precondition DFT's relaxation, 5 runs (5 atoms): 7 to 10 s each on 4 vCPUs, summing to 42 s.", "VASP, rVV10 relaxation in a fixed cell for the elastic constants, 5 runs (5 atoms, 15×15×15 k-mesh): from 7.6 min (3 steps) to 47 min (4 steps) on 16 vCPUs (AMD EPYC), summing to 2.6 h.", "VASP, rVV10 single point for the elastic constants (5 atoms, 15×15×15 k-mesh): 4.2 min on 16 vCPUs (AMD EPYC).", "Together these used 43 vCPU-hours."]}}